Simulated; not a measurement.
{"formula": "PbTi4(PO4)6", "space_group": "R-3", "property": "Seebeck coefficient against doping and temperature", "of": {"carriers": "electrons"}, "method": {"name": "Boltzmann equation at a constant relaxation time, on HSE06's bands with spin–orbit coupling", "program": "The DFT code and BoltzTraP2 26.3.1", "known_error": "In our only tests with gaps over 1 eV in r²SCAN, on three oxides and TiCoSb, whose gaps reach 2.2 eV, it fell short of all 14 measured coefficients, typically by a third. Our tests had bands that were fitted to HSE06's levels at fewer k-points."}, "notes": ["Each mass is that of one parabolic band with as many electrons and the same conductivity or Seebeck coefficient.", "The values without an axis are for grains of all orientations side by side.", "While one sign of carrier conducts, the coefficient depends on how the relaxation time changes with energy, and not on its length. The second set of values has scattering in proportion to the density of states, which in doped crystals missed measurements by more, nearly always falling short, and sometimes had the wrong sign.", "The highest power factor is sought among the dopings of 10¹⁷ to 10²¹ per cm³ that give the coefficient the carriers' own sign, and leave the Fermi level within 0.5 eV of the gap.", "Doping only moves the Fermi level in the static crystal's bands, which is crude at 10²¹ per cm³. Phonon drag and polarons are left out, and whether the crystal can be so doped or so heated isn't calculated.", "The remaining notes are on the crystal's structure and ground state.", "In a wide-gap oxide of Ti, V, Nb, Ta, Mo or W, the gap in r²SCAN is typically 0 to 15% below the measured edge of absorption, by our tests."], "caution": "Some of these results are doubtful; see the notes after them.", "values": {"net_doping_per_cm3": [1e+18, 1e+19, 1e+20, 1e+21], "seebeck_coefficient_microvolt_per_K": {"300 K": [-814, -616, -418, -225], "600 K": [-886, -688, -489, -292], "900 K": [-908, -710, -511, -312]}, "seebeck_coefficient_with_scattering_by_density_of_states_microvolt_per_K": {"300 K": [-826, -627, -430, -240], "600 K": [-901, -702, -504, -307], "900 K": [-923, -725, -526, -328]}, "seebeck_coefficient_by_axis_microvolt_per_K": {"a": {"300 K": [null, null, null, null], "600 K": [null, null, null, null], "900 K": [null, null, null, null]}, "c": {"300 K": [null, null, null, null], "600 K": [null, null, null, null], "900 K": [null, null, null, null]}}, "conductivity_over_relaxation_time_1e18_per_ohm_m_s": {"300 K": [null, null, null, null], "600 K": [null, null, null, null], "900 K": [null, null, null, null]}, "conductivity_over_relaxation_time_by_axis_1e18_per_ohm_m_s": {"a": {"300 K": [null, null, null, null], "600 K": [null, null, null, null], "900 K": [null, null, null, null]}, "c": {"300 K": [null, null, null, null], "600 K": [null, null, null, null], "900 K": [null, null, null, null]}}, "fermi_level_above_the_conduction_band_bottom_eV": {"300 K": [-0.21, -0.15, -0.09, -0.02], "600 K": [-0.45, -0.33, -0.21, -0.08], "900 K": [-0.7, -0.52, -0.34, -0.16]}, "conductivity_mass_in_electron_masses": {"300 K": [null, null, null, null], "600 K": [null, null, null, null], "900 K": [null, null, null, null]}, "seebeck_mass_in_electron_masses": {"300 K": [12, 12, 12, 12], "600 K": [10, 10, 10, 10], "900 K": [8.3, 8.3, 8.3, 8.1]}, "highest_power_factor_over_relaxation_time_1e10_W_per_m_K2_s": {"300 K": null, "600 K": null, "900 K": null}, "doping_at_that_power_factor_per_cm3": {"300 K": null, "600 K": null, "900 K": null}, "seebeck_coefficient_at_that_power_factor_microvolt_per_K": {"300 K": null, "600 K": null, "900 K": null}, "gap_of_these_bands_eV": 4.53}, "structure": {"cell": {"a": 8.339, "c": 22.755}, "sites": [["Pb", "3a", 0, 0, 0], ["Ti", "6c", 0, 0, 0.1497], ["Ti", "6c", 0, 0, 0.3544], ["P", "18f", 0.0025, 0.2848, 0.7482], ["O", "18f", 0.0114, 0.1878, 0.0916], ["O", "18f", 0.0171, 0.8205, 0.1945], ["O", "18f", 0.0693, 0.217, 0.3999], ["O", "18f", 0.0755, 0.2174, 0.6979]], "relaxed_in": "r²SCAN", "starting_structure": "a calculated one from the Materials Project"}, "ground_state": {"method": "r²SCAN", "program": "dft", "energy_above_hull_meV_per_atom": 0, "magnetic_order": "none"}, "notes_on_the_results": {"notes": ["The electrons are so heavy that they may hop rather than move in bands, which the calculation assumes.", "HSE06's levels were calculated at every k-point. A rough fit to them, from r²SCAN's bands, served only to choose the first of those k-points.", "The bands have a gap of 4.53 eV, against a gap of 3.34 eV in r²SCAN with spin–orbit coupling.", "Within 0.3 eV of their bottom, the conduction bands have minima at the zone-boundary point k = (0, 0.5, 1) (one valley), at the zone-boundary point k = (0, 0.5, 1) (one valley, 0.04 eV higher), at Γ (one valley, 0.13 eV higher), at Γ (one valley, 0.15 eV higher) and further off at other points. Here k is in the reciprocal axes of the conventional cell. Valleys with a barrier of under 15 meV between them count as one. Where two bands cross, the interpolation can make the crossing look like a valley.", "The sums count the calculated bands' states within 1.2 eV of the band edges, with BoltzTraP2's limit on the Fermi function's argument (fd._FD_XMAX) set to 60. For the second set, our script finds the mean squared velocity at each energy in bins of 0.005 meV, on up to eight randomly shifted k-meshes.", "BoltzTraP2 interpolated the bands from 34 k-points that symmetry leaves distinct, and misses further points near the edges by about 4 meV. As a check, the sums were repeated with those further points in the interpolation, with other random shifts. That changes the given tables of Seebeck coefficients and conductivities by 2% or less, with a coefficient's size taken as at least 86 μV/K and at most 500. Any that it changes by over 10%, or doesn't give, is null, as is an axis's coefficient wherever its conductivity is. So is any mass or power factor that rests on one, or itself changes by over 10%, or whose best doping isn't settled."]}, "run_times": {"this_property": ["r²SCAN+SOC single point with band energies, 4 runs (35 atoms, 25 k-points): from 9 s (bands at 4 k-points) to 61 s (bands at 42 k-points) on 16 vCPUs, summing to 2.5 min.", "Gaussian-process model of a hybrid's correction to the bands, 3 runs: 1 to 2 s each on 4 vCPUs, summing to 5 s.", "HSE06+SOC single point with band energies, 3 runs (35 atoms, 2×2×2 k-mesh, light settings): from 84 s (bands at 4 k-points) to 4.2 min (bands at 9 k-points) on 32 vCPUs, summing to 9.3 min.", "HSE06+SOC single point with band energies, 3 runs (35 atoms, 2×2×2 k-mesh, light settings): from 4.4 min (bands at 13 k-points) to 16 min (bands at 30 k-points) on 32 vCPUs (Intel Xeon), summing to 28 min.", "BoltzTraP2, band interpolation and Boltzmann transport, 2 runs (35 atoms, 27 bands): 19 s (70 irreducible k-points) and 21 s (34 irreducible k-points) on 4 vCPUs (Intel Xeon).", "BoltzTraP2, band interpolation and search for valleys (35 atoms, 27 bands, 34 irreducible k-points): 2 s on 4 vCPUs (Intel Xeon).", "Together these used 21 vCPU-hours."]}}